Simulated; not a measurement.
{"formula": "SmCd", "space_group": "Pm-3m", "property": "phonon-limited electrical resistivity", "method": {"name": "An attempt at harmonic phonons and their coupling to the electrons by linear response in r²SCAN, without spin–orbit coupling, and then at the Boltzmann equation, whose result our own script scales to the converged plasma energy", "program": "our DFT code", "known_error": "In our tests it gave 0.35 to 1.6 times the measured resistivities of 37 compounds, and typically 0.85 times, but no crystal in those tests has 4f moments."}, "notes": ["The remaining notes are on the crystal's structure and ground state.", "Sm is calculated as trivalent, with its 4f electrons held in the core, so their moment and levels are left out. Its PAW file is pslibrary's, regenerated with an added f projector that was set by agreement with VASP."], "caution": "Some of these results are doubtful; see the notes after them.", "values": {"resistivity_300K_microohm_cm": null}, "structure": {"cell": {"a": 3.792}, "sites": [["Sm", "1a", 0, 0, 0], ["Cd", "1b", 0.5, 0.5, 0.5]], "relaxed_in": "r²SCAN", "starting_structure": "a measured one from the Crystallography Open Database"}, "ground_state": {"method": "r²SCAN", "program": "our DFT code", "energy_above_hull_meV_per_atom": 0, "magnetic_order_without_4f_moments": "ferromagnetic"}, "notes_on_the_results": {"notes": ["No value is given. The ground state has moments, which a run in PBEsol didn't keep, and this calculation is of the crystal without them.", "Its Fermi surface has features that are too fine for the mesh. There were 5 runs, in which the phonons' mesh, the k-points and the Fermi surface's mesh stood for supercells of the following widths. At 16, 48 and 118 Å, the Fermi surface wasn't well resolved, and λ was 1.43. At 16, 48 and 161 Å, the Fermi surface wasn't well resolved, and λ was 1.44. At 16, 48 and 215 Å, the same happened. At 16, 48 and 279 Å, the Fermi surface wasn't well resolved, and λ was 1.45. At 16, 48 and 365 Å, the same happened. No larger mesh was tried, by our limits on a calculation's memory and time. The run's numbers follow all the same. They may be far off.", "Our DFT code relaxed the crystal again in r²SCAN, where its volume is 0.4% larger. Linear response gave its harmonic phonons and their coupling to the electrons, on a mesh that stands for a supercell 16 Å wide. The electrons' smearing of 0.4 eV, with which the phonons were calculated, can hide a weak charge-density wave. For the sums over the Fermi surface, the phonons and their coupling were interpolated onto a much denser mesh.", "By the Boltzmann equation, phonons give a perfect crystal 111 μΩ cm at 300 K.", "Carriers, in r²SCAN: a plasma energy of 3.60 eV, 2.05 states per eV per atom at the Fermi level, and a root mean square speed of 0.26 × 10⁶ m/s. The density of states is averaged over much less than 0.1 eV, and a mean over that range differs from it.", "Scattering: λ = 1.45, and λ_tr = 1.72 with each collision counted by how much it turns the current. Half of λ_tr comes from phonons under 7.3 meV. The lifetime, by Drude's formula, is 3.39 fs.", "In μΩ cm, the resistivity is 1207 λ_tr over the square of the plasma energy in eV, times 0.99 for how fully 300 K excites the phonons, and times 0.70 for the rest: the current favours the states that scatter least, and the bands change within kT of the Fermi level. With only the temperature and the phonons' excitation changed, as in Ziman's formula, it rises by 0.340% per K at 300 K, and falls to 24.8 μΩ cm at 77 K, where that formula errs high. Half of the resistivity at 77 K comes from phonons under 6.3 meV.", "The mean free path, weighted by the current, is 1.54 nm. That is so short that a real crystal's resistivity would begin to saturate, below this value. A square wire 8 nm wide along an edge of the cubic cell would have 129 μΩ cm, if its walls scatter every electron diffusely. Wires in other directions may differ: in our two tests on cubic metals, they gave up to 7% more in NiAl, and about twice as much in ReO₃.", "By Drude's formula, the resistivity is scaled from the plasma energy on the Fermi surface's mesh to the converged one. The mean free path isn't scaled, and its change with the mesh isn't given. With an eighth of the points on the mesh for the Fermi surface, the resistivity comes out within 1%, and the wire's differs by under 1%. The density of states on the mesh for the Fermi surface is 15% above the converged one, so λ is probably about as much too high. The figure that is given for the states at the Fermi level is the converged one, and not the mesh's. These numbers are from the run at 16, 48 and 365 Å. At q = (0.5, 0, 0) and q = (0.5, 0.5, 0) in the reciprocal axes of the cell that is given, where a distortion would double the primitive cell, the phonons are merely interpolated, so an instability there could be missed.", "Its λ is over 1.3, and one so large is often overstated. In our test, three compounds with one got about two to four times the λ that measurements give. The resistivity rises with λ. The Fermi level lies on a narrow peak, where the density of states is 76% above its mean over about 0.2 eV either way. The smeared phonons don't feel that peak, and scattering would wash it out, so λ may be too high. The 4f moments of Sm, which would scatter the carriers too, are left out.", "The remaining notes are on the crystal's structure and ground state.", "DFT often gives a metal weak moments, outside its 4f shells, that the real one lacks, so this one's may not be real. In the real crystal, ordered 4f spins can induce such weak moments, and set their order."]}, "run_times": {"this_property": ["Our DFT code, r²SCAN single point (2 atoms, 256 k-points): 3 s on 4 vCPUs (AMD EPYC).", "Our DFT code, r²SCAN relaxation, 2 runs (2 atoms): 6 s (13×13×13 k-mesh, 4 steps) and 7 s (4,000 k-points, 2 steps) on 4 vCPUs (AMD EPYC).", "Our DFT code, r²SCAN DFPT electron–phonon coupling with its ground state, Boltzmann resistivity and Eliashberg equations, 3 runs (2 atoms, 1,458 k-points, 54-point q-mesh): from 4.0 min (54,000-point fine k- and q-mesh) to 6.3 min (128,000-point fine k- and q-mesh) on 16 vCPUs (AMD EPYC), summing to 15 min.", "Our DFT code, r²SCAN DFPT electron–phonon coupling with its ground state, Boltzmann resistivity and Eliashberg equations, 2 runs (2 atoms, 1,458 k-points, 54-point q-mesh): 4.6 min (281,216-point fine k- and q-mesh) and 30 min (628,864-point fine k- and q-mesh) on 60 vCPUs (AMD EPYC).", "Together these used 39 vCPU-hours."]}}